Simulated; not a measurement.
{"formula": "Ba(H2PO2)2", "space_group": "Ccce", "property": "effective masses", "method": {"name": "r²SCAN+rVV10 without spin–orbit coupling or phonons, as the bare bands' conductivity masses, averaged over each edge's carriers at 300 K", "program": "The DFT code and BoltzTraP2 26.3.1", "known_error": "In our tests against HSE06 with spin–orbit coupling, r²SCAN's mean masses were 8% off for the electrons of 12 semiconductors and 13% off for the holes of nine, which were mostly too light."}, "notes": ["The layers lie in the ac plane.", "A carrier's mass is the harmonic mean over directions.", "The distance to the next band is the least at one k-point, among the states within 0.1 eV of the edge.", "Coordinates of k are in the reciprocal axes of the conventional cell.", "The remaining notes are on the crystal's structure and ground state.", "The gap in r²SCAN+rVV10 is typically 20 to 30% too narrow, by our tests."], "values": {"electron_mass_mₑ": 0.78, "electron_masses_by_direction_mₑ": {"along c": 0.67, "along b": 0.71, "along a": 1.1}, "electron_mass_within_layers_mₑ": 0.82, "electron_density_of_states_mass_mₑ": 0.77, "effective_density_of_conduction_states_at_300_K_per_cm3": 1.7e+19, "conduction_bottom_at": "zone-boundary point k = (0, 1, 0)", "distance_to_the_next_conduction_band_eV": 0.77, "hole_mass_mₑ": 1.8, "hole_masses_by_direction_mₑ": {"along a": 0.99, "along b": 1.7, "along c": 8.6}, "hole_mass_within_layers_mₑ": 1.8, "hole_density_of_states_mass_mₑ": 3.1, "effective_density_of_valence_states_at_300_K_per_cm3": 1.4e+20, "valence_top_at": "near k = (0, 0, 0.2)", "distance_to_the_next_valence_band_eV": 0.02}, "structure": {"origin_choice": 2, "cell": {"a": 6.259, "b": 15.062, "c": 6.125}, "sites": [["Ba", "4a", 0, 0.25, 0.25], ["H", "16i", 0.1208, 0.0436, 0.6195], ["P", "8f", 0, 0.6021, 0.25], ["O", "16i", 0.1497, 0.1543, 0.896]], "relaxed_in": "r²SCAN+rVV10", "starting_structure": "a measured one from the Crystallography Open Database"}, "ground_state": {"method": "r²SCAN+rVV10", "program": "dft", "energy_above_hull_meV_per_atom": 53, "magnetic_order": "none"}, "run_times": {"this_property": ["r²SCAN+rVV10 single point with band energies, 5 runs (22 atoms, 36 k-points): from 8 s (bands at 42 k-points) to 18 s (bands at 320 k-points) on 16 vCPUs (AMD EPYC), summing to 70 s.", "r²SCAN+rVV10 single point with band energies, 2 runs (22 atoms, 36 k-points): 8 s (bands at 1 k-point) and 9 s (bands at 4 k-points) on 4 vCPUs (AMD EPYC).", "BoltzTraP2, band interpolation and Boltzmann transport (22 atoms, 5 bands, 470 irreducible k-points): 15 s on 4 vCPUs (AMD EPYC).", "Together these used 21 vCPU-minutes."]}}